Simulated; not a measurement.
{"formula": "Ba2Ti13O22", "space_group": "P2_1", "property": "vacancy", "of": {"defect": "O vacancy", "site": ["O", "2a", 0.3765, 0.1591, 0.6265], "charge": 0}, "method": {"name": "r²SCAN+U (U = 1.4 eV on Ti) supercell, relaxed in a fixed cell", "program": "dft", "known_error": ""}, "notes": ["It is in an antiferromagnetic supercell of 148 atoms that repeats every 10.2 Å.", "With a U, the energy of elemental O has a shift that is fitted to measured formation enthalpies.", "In the compound the chemical potential of O is at most its element's, and wherever it is lower, the vacancy costs less by as much.", "Only the neutral defect was calculated, though in a crystal with a gap a charged one may cost less.", "An element's sites are numbered in the order in which the structure lists them.", "The remaining notes are on the crystal's structure and ground state.", "r²SCAN+U can choose the wrong magnetic order, or give one to a crystal that really has none.", "A U can give moments to a compound with one d electron that really has none, as it does the metal SrVO₃, and VO₂, whose ions really pair.", "With a U, an order of the d orbitals can distort a crystal far more than it really does."], "caution": "Some of these results are doubtful; see the notes after them.", "structure": {"cell": {"a": 7.821, "b": 14.127, "c": 7.827, "beta": 98.16}, "sites": [["Ba", "2a", 0.0784, 0, 0.0786], ["Ba", "2a", 0.4183, 0.826, 0.4208], ["Ti", "2a", 0.0094, 0.9139, 0.4899], ["Ti", "2a", 0.062, 0.2312, 0.3106], ["Ti", "2a", 0.0839, 0.749, 0.0792], ["Ti", "2a", 0.1803, 0.2634, 0.6845], ["Ti", "2a", 0.1818, 0.0663, 0.6803], ["Ti", "2a", 0.1908, 0.5938, 0.4406], ["Ti", "2a", 0.2539, 0.4142, 0.2514], ["Ti", "2a", 0.3108, 0.7617, 0.8124], ["Ti", "2a", 0.3133, 0.2335, 0.0462], ["Ti", "2a", 0.3193, 0.5653, 0.8133], ["Ti", "2a", 0.4144, 0.0769, 0.4168], ["Ti", "2a", 0.4464, 0.5948, 0.1909], ["Ti", "2a", 0.4877, 0.9122, 0.0107], ["O", "2a", 0.0309, 0.8381, 0.2769], ["O", "2a", 0.0369, 0.1631, 0.5359], ["O", "2a", 0.0379, 0.4944, 0.2917], ["O", "2a", 0.113, 0.3126, 0.0996], ["O", "2a", 0.1236, 0.6652, 0.8641], ["O", "2a", 0.1253, 0.1682, 0.878], ["O", "2a", 0.138, 0.8188, 0.6476], ["O", "2a", 0.149, 0.5089, 0.6418], ["O", "2a", 0.2084, 0.3355, 0.4575], ["O", "2a", 0.2303, 0.9911, 0.4686], ["O", "2a", 0.2539, 0.6701, 0.2518], ["O", "2a", 0.2564, 0.1533, 0.2595], ["O", "2a", 0.2675, 0.8363, 0.0279], ["O", "2a", 0.2972, 0.4933, 0.041], ["O", "2a", 0.3552, 0.01, 0.8548], ["O", "2a", 0.3613, 0.3218, 0.845], ["O", "2a", 0.3747, 0.6585, 0.6224], ["O", "2a", 0.3765, 0.1591, 0.6265], ["O", "2a", 0.4087, 0.513, 0.4049], ["O", "2a", 0.4631, 0.993, 0.23], ["O", "2a", 0.4653, 0.332, 0.2044], ["O", "2a", 0.4677, 0.6653, 0.9626]], "relaxed_in": "r²SCAN+U (U = 1.4 eV on Ti)", "starting_structure": "a measured one from the Crystallography Open Database"}, "values": {"formation_energy_with_its_atom_put_in_its_element_eV": 6.15, "element_as": "O₂'s fitted energy", "change_of_net_moment_muB": 0.0}, "ground_state": {"method": "r²SCAN+U", "program": "dft", "energy_above_hull_meV_per_atom": 0, "magnetic_order": "antiferromagnetic"}, "notes_on_the_results": {"notes": ["Those differ slightly, which adds to the error of any difference between the runs, and can by itself fail a check.", "Of the sites that DFT relaxed, the cheapest is O18.", "Relaxing moves the nearest atoms: 4 Ti by under 0.01 Å on average.", "The crystal's gap in r²SCAN+U is 0.77 eV, and the vacancy leaves no level deep in it, and no free electrons or holes. Its filled levels lie in the valence band or near it, so any electrons that it frees lie that low, which doesn't rule out a deep donor.", "Taken as a simple anion's, the vacancy frees two electrons. A U can hold them on single atoms, so relaxations were started with them on chosen atoms, and with none chosen. In the lowest, no single atom with a U takes up much of them. Of the three starts, two ended in that state. The start on 1 Ti at 2.1 Å and 1 Ti at 3.4 Å ended with them partly on 1 Ti at 2.1 Å, at about the same energy. Other placements may be lower.", "A learned potential (PET-OMat) gave DFT its first guesses, and found no other low minimum by pushing the atoms around this vacancy. Also relaxed: O19, 0.06 eV higher (its largest move is Ti's 0.07 Å); O17, 0.06 eV higher (its largest move is O's 0.08 Å); O6, 0.07 eV higher (its largest move is O's 0.12 Å); O5, 0.08 eV higher; O21, 0.16 eV higher; O14, 0.17 eV higher; O3, 0.18 eV higher; O4, 0.18 eV higher; O9, 0.25 eV higher; O20, 0.28 eV higher; O1, 0.29 eV higher; O13, 0.29 eV higher, or less, since a start of its electrons didn't finish; and 9 more.", "The remaining notes are on the crystal's structure and ground state.", "The crystal's relaxation began in space group Cmce with 74 atoms in the primitive cell, and didn't keep that symmetry.", "The lowest calculated mixture of competing phases rests on the fitted energy of Ti, with which that metal's compounds are usually off by 0.1 eV for each of its atoms, and seldom by over 0.3. Alloys and other metal-rich compounds of Ti are left out in r²SCAN+U, and one of them might lower the mixture.", "Against the structure on which the magnetic orders were first compared, the lowest one's relaxation shifts atoms by up to 0.16 Å."]}, "run_times": {"this_property": ["Choice of a supercell: 2 s on 16 vCPUs (AMD EPYC).", "The learned potential PET-OMat, relaxations of a supercell with a vacancy (147 atoms, 22 defect positions): 20 min on 16 vCPUs (AMD EPYC).", "r²SCAN+U relaxation in a fixed cell, 72 runs (8 k-points, spin-polarised): from 7.2 min (147 atoms, 6 steps) to 45 min (147 atoms, 23 steps) on 16 vCPUs (AMD EPYC), summing to 18 h.", "r²SCAN+U relaxation in a fixed cell (147 atoms, 8 k-points, spin-polarised, 10 steps): 13 min on 32 vCPUs (AMD EPYC).", "r²SCAN+U single point, 12 runs (spin-polarised): from 69 s (74 atoms, 16 k-points) to 11 min (147 atoms, 24 k-points) on 16 vCPUs (AMD EPYC), summing to 86 min.", "r²SCAN+U relaxation in a fixed cell, 4 runs (147 atoms, 8 k-points, spin-polarised): from 97 min (10 steps) to 10 h (9 steps) on 32 vCPUs, summing to 15 h.", "r²SCAN+U relaxation in a fixed cell, with its SCF unconverged, 2 runs (147 atoms, 8 k-points, spin-polarised): 30 to 31 min each on 32 vCPUs (AMD EPYC).", "Together these used 841 vCPU-hours.", "Its runs, timed or not, include those on the perfect crystal, but not any shared ones behind its element's energy."]}}